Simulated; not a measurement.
{"material": "amorphous SiO₂/largely crystalline HfO₂ with an oxide layer of 75% Tc and 25% Zr", "family": "dipole layers between amorphous silica and largely crystalline hafnia", "design": {"dopant": "Tc", "codopant": "Zr", "share": 25}, "added_cations_1e14_per_cm2": {"Tc": 5.44, "Zr": 1.81}, "method": "Learned potentials made this structure. NEP89 quenched the two films, and PET-MAD relaxed them, and then, with every mass set to 25 u, melted the middle of the stack at 5000 K, held it at 3200 K for 4.5 ps, cooled it to 1400 K in 9 ps and then to 100 K, and relaxed it. r²SCAN at 500 eV (PAW, Γ point, dipole correction) then relaxed it for up to 12 steps, towards 0.12 eV/Å. Atoms tagged 0 stayed where the potentials put them, and those tagged 2 moved as one body. The undoped stacks' and crystalline oxides' values were calculated beforehand in the DFT code, with the same PAW files. A threshold shift is the vacuum step of a blank, which is the same stack with a layer of HfO₂, less this stack's. In trials with Tc alone, no chain of bonds joined the silica to the hafnia in 8 of 11 cells. The shift of such a cell is that of two separate faces with the oxide between them, and not of a bonded gate stack.", "check_against_measurements": "This method missed its check: for six elements, differences between mean shifts were 0.32 V off, where 0.25 was allowed and predicting no change gives 0.44. That supports a large change's direction, and not its size. The other quantities are unchecked. No measured shift was compared for Tc. No measured shift was compared for Zr.", "limits": "There is no silicon channel, gate metal or fixed charge, and the layer was put at the interface by hand. The potentials have no explicit long-range electrostatics. PET-MAD's energies favour large dipoles more than r²SCAN's do, so it probably exaggerates differences between layers. The slab's free faces can set its gap. The melt's height is fixed by an assumed volume for each oxide, which the added thickness mostly repeats.", "note": "This is one small glass. Its step scatters from glass to glass by 0.6 to 1.2 V, depending on the layer, so only the mean of many is a prediction. A state's shares are as the DFT code divides it among the atoms, and another division would give other shares.", "zero_of_the_shifts": "The blank only adds HfO₂ to HfO₂, which should shift nothing, yet its vacuum step lies 0.26 ± 0.05 V from that of the stack with no layer, for an unknown cause. So the zero of these shifts is unsure by about that much, and those from the blank were mostly more negative than the measured ones. This layer's mean shift is negative from the blank and positive from the stack with no layer, so the calculation doesn't show which way it moves a threshold.", "r2SCAN": {"vacuum_step_hafnia_less_silica_eV": 0.077, "slab_gap_eV": 0.54, "highest_filled_state_shares": {"Si": 0.0, "O": 0.95, "Hf": 0.05, "Zr": 0.0, "Tc": 0.0}, "lowest_empty_state_shares": {"Si": 0.01, "O": 0.51, "Hf": 0.0, "Zr": 0.01, "Tc": 0.48}, "threshold_shift_V": -1.557, "largest_force_left_eV_per_angstrom": 0.286, "dopants": {"Tc": {"effective_coordination_number": 3.96, "oxygen_bond_angstrom": 1.727, "share_of_its_oxygens_on_Si": 0.23, "share_of_its_oxygens_on_Hf": 0.23}, "Zr": {"effective_coordination_number": 5.24, "oxygen_bond_angstrom": 2.059, "share_of_its_oxygens_on_Si": 0.0, "share_of_its_oxygens_on_Hf": 0.83}}, "Si_O_Si_bridges": 45, "oxygens_on_one_Si": 6, "O_O_bonds": 0}, "structure_from_the_learned_potentials": {"cell_angstrom": [10.5, 10.5, 32.0], "elements": "Si O Si O O O O O O Si O O Si O O O Si O O O Si O O O Si O O O O O Si O Si Si Si Si Si Si O O O O O Si Si O O O Si O O Si O Si Si O O Si O Si O O O O Si O O O O O Si O O Hf O O O O O O O O Hf Hf O Hf O O Hf O O O O O O O O O Hf Hf Hf Hf Hf Hf Hf O Hf O O O O O Hf Hf Hf Hf O O O Hf O O O Hf O O O Hf O O O O O Hf Hf O O O O Hf O Hf O O O O O Zr O O O Tc Tc O Tc O O O Tc O O O O O O O Tc O Zr O O O O Tc O O O", "tags": "001010011000010001111111000001010000111000110110110101100110010001101110211221221112112121212112221212111221111211212211222211222212122112121221111111111111111111111111111111111", "positions_angstrom": [[4.132, 8.754, 6.145], [2.688, 8.373, 5.444], [8.295, 8.594, 13.655], [7.721, 10.191, 6.507], [3.124, 9.633, 15.36], [3.812, 10.216, 6.753], [1.936, 1.716, 6.264], [4.225, 2.807, 10.421], [6.418, 9.339, 10.603], [5.612, 3.394, 6.857], [0.353, 2.418, 8.354], [10.269, 0.332, 6.86], [8.254, 7.881, 8.681], [9.26, 3.018, 10.512], [8.756, 3.938, 8.116], [3.432, 5.638, 8.564], [9.342, 2.672, 8.947], [2.01, 1.446, 11.013], [3.189, 5.9, 11.966], [6.42, 1.439, 10.154], [4.006, 7.225, 11.534], [5.522, 6.871, 11.148], [8.172, 2.294, 12.741], [9.324, 7.338, 13.608], [0.407, 1.832, 6.815], [3.043, 1.366, 8.533], [9.001, 9.326, 8.664], [4.945, 4.82, 6.434], [0.233, 7.231, 5.765], [9.561, 4.045, 17.563], [9.237, 6.753, 6.204], [3.336, 7.856, 10.189], [8.638, 3.799, 6.489], [2.546, 6.866, 9.189], [3.883, 5.871, 7.009], [1.753, 7.31, 6.291], [1.685, 5.44, 11.529], [7.718, 0.847, 13.32], [4.239, 0.215, 10.746], [9.83, 2.774, 5.988], [2.514, 5.866, 6.113], [5.71, 3.415, 8.462], [7.892, 6.054, 16.633], [1.934, 2.501, 12.243], [7.04, 8.724, 6.287], [6.763, 3.835, 10.956], [1.116, 2.103, 13.581], [8.46, 1.379, 8.469], [5.79, 2.938, 9.998], [8.676, 10.042, 12.966], [4.424, 7.41, 7.033], [9.706, 5.815, 13.278], [5.634, 8.903, 5.483], [6.783, 7.878, 11.182], [8.208, 3.503, 11.659], [9.16, 6.843, 7.826], [8.917, 5.226, 5.776], [3.358, 1.44, 10.122], [7.957, 7.345, 10.185], [3.354, 1.25, 6.965], [6.888, 8.104, 7.809], [0.664, 5.968, 12.653], [7.098, 3.296, 6.192], [4.581, 2.198, 6.453], [8.854, 0.055, 7.619], [3.921, 8.287, 12.79], [6.254, 0.531, 12.639], [1.863, 7.658, 7.91], [8.732, 4.878, 12.384], [7.094, 7.987, 12.755], [5.824, 0.251, 11.084], [8.114, 7.74, 5.541], [9.116, 1.523, 26.502], [6.669, 1.618, 21.184], [5.791, 3.54, 21.438], [6.307, 1.521, 26.552], [9.116, 5.025, 26.5], [8.054, 6.88, 20.76], [1.377, 3.272, 24.741], [3.872, 8.522, 26.503], [2.712, 8.542, 22.968], [7.96, 5.048, 22.827], [9.445, 6.853, 22.37], [10.411, 10.27, 26.129], [7.921, 8.465, 22.937], [9.624, 3.488, 22.359], [3.867, 1.528, 26.498], [5.585, 6.499, 21.359], [7.744, 1.523, 25.029], [0.04, 5.193, 22.525], [3.908, 6.771, 24.543], [2.682, 1.497, 22.911], [9.122, 8.524, 26.503], [6.328, 4.845, 18.956], [3.565, 10.068, 18.095], [3.864, 5.026, 26.504], [6.306, 5.021, 26.554], [3.902, 3.279, 24.543], [3.984, 3.151, 22.372], [5.161, 6.772, 26.129], [6.632, 8.404, 21.322], [2.495, 5.023, 25.027], [9.642, 8.836, 19.448], [7.001, 5.119, 20.989], [3.915, 6.839, 22.399], [6.627, 3.272, 24.74], [10.414, 6.772, 26.125], [7.962, 1.441, 22.755], [3.102, 2.663, 20.706], [7.774, 0.932, 14.95], [8.414, 1.363, 20.031], [9.153, 3.271, 24.546], [1.674, 0.159, 17.535], [1.573, 1.468, 21.075], [7.744, 5.023, 25.029], [4.192, 10.32, 22.45], [9.156, 10.271, 24.545], [1.057, 5.023, 26.55], [6.177, 10.199, 16.995], [9.379, 10.311, 22.4], [1.056, 1.521, 26.556], [6.313, 8.524, 26.555], [6.63, 10.271, 24.737], [5.156, 3.273, 26.127], [6.479, 3.262, 16.674], [4.211, 2.017, 15.328], [6.632, 6.774, 24.742], [5.164, 10.271, 26.127], [1.38, 10.273, 24.741], [3.906, 10.269, 24.546], [0.027, 8.568, 22.749], [9.156, 6.774, 24.543], [5.914, 2.035, 19.122], [2.499, 8.524, 25.029], [2.493, 1.523, 25.03], [8.464, 9.192, 17.731], [3.191, 4.991, 22.838], [1.383, 6.774, 24.735], [5.176, 8.55, 22.708], [10.407, 3.271, 26.129], [0.346, 3.096, 20.667], [7.748, 8.523, 25.03], [1.063, 8.521, 26.552], [8.294, 9.525, 20.767], [1.392, 6.138, 10.097], [0.007, 7.408, 20.48], [9.791, 5.056, 14.762], [9.608, 2.571, 19.196], [10.471, 6.62, 17.064], [0.726, 9.141, 18.246], [5.23, 1.521, 22.727], [9.435, 5.436, 16.509], [8.528, 10.387, 16.398], [0.924, 1.435, 18.795], [2.703, 8.465, 14.184], [4.77, 7.859, 16.765], [0.205, 10.155, 20.696], [8.503, 3.807, 20.589], [5.078, 9.156, 17.772], [1.22, 8.921, 13.561], [1.723, 1.448, 15.967], [2.871, 7.185, 20.779], [7.993, 8.897, 15.207], [3.363, 2.662, 13.051], [5.781, 10.323, 21.024], [4.01, 3.613, 17.804], [5.646, 3.443, 18.124], [2.414, 4.086, 15.349], [1.594, 8.572, 21.279], [2.799, 10.247, 20.936], [10.202, 10.289, 16.07], [8.581, 1.321, 17.376], [1.504, 3.862, 11.489], [2.671, 2.51, 14.856], [0.041, 1.515, 22.542], [2.513, 6.998, 14.957], [5.821, 8.474, 19.174]]}, "structure_after_r2SCAN": {"cell_angstrom": [10.5, 10.5, 32.0], "elements": "Si O Si O O O O O O Si O O Si O O O Si O O O Si O O O Si O O O O O Si O Si Si Si Si Si Si O O O O O Si Si O O O Si O O Si O Si Si O O Si O Si O O O O Si O O O O O Si O O Hf O O O O O O O O Hf Hf O Hf O O Hf O O O O O O O O O Hf Hf Hf Hf Hf Hf Hf O Hf O O O O O Hf Hf Hf Hf O O O Hf O O O Hf O O O Hf O O O O O Hf Hf O O O O Hf O Hf O O O O O Zr O O O Tc Tc O Tc O O O Tc O O O O O O O Tc O Zr O O O O Tc O O O", "tags": "001010011000010001111111000001010000111000110110110101100110010001101110211221221112112121212112221212111221111211212211222211222212122112121221111111111111111111111111111111111", "positions_angstrom": [[4.132, 8.754, 6.145], [2.688, 8.373, 5.444], [8.281, 8.566, 13.466], [7.721, 10.191, 6.507], [2.5, 9.959, 14.953], [3.812, 10.216, 6.753], [1.936, 1.716, 6.264], [4.216, 2.733, 10.459], [6.33, 9.24, 10.494], [5.612, 3.394, 6.857], [0.353, 2.418, 8.354], [10.269, 0.332, 6.86], [8.254, 7.881, 8.681], [9.268, 3.044, 10.504], [8.756, 3.938, 8.116], [3.432, 5.638, 8.564], [9.342, 2.672, 8.947], [1.963, 1.365, 11.004], [3.125, 5.887, 11.977], [6.354, 1.351, 10.027], [3.974, 7.182, 11.542], [5.467, 6.783, 11.124], [8.103, 2.236, 12.638], [9.393, 7.4, 13.256], [0.407, 1.832, 6.815], [3.043, 1.366, 8.533], [9.001, 9.326, 8.664], [4.945, 4.82, 6.434], [0.233, 7.231, 5.765], [9.205, 4.14, 17.414], [9.237, 6.753, 6.204], [3.324, 7.847, 10.205], [8.638, 3.799, 6.489], [2.546, 6.866, 9.189], [3.883, 5.871, 7.009], [1.753, 7.31, 6.291], [1.662, 5.383, 11.46], [7.638, 0.784, 13.154], [4.168, 0.129, 10.681], [9.83, 2.774, 5.988], [2.514, 5.866, 6.113], [5.71, 3.415, 8.462], [7.357, 5.937, 16.377], [1.793, 2.507, 12.143], [7.04, 8.724, 6.287], [6.736, 3.77, 10.911], [0.741, 2.331, 13.35], [8.46, 1.379, 8.469], [5.76, 2.872, 9.97], [8.613, 10.012, 12.761], [4.424, 7.41, 7.033], [9.651, 5.817, 13.214], [5.634, 8.903, 5.483], [6.721, 7.801, 11.108], [8.175, 3.485, 11.631], [9.16, 6.843, 7.826], [8.917, 5.226, 5.776], [3.314, 1.396, 10.123], [7.935, 7.293, 10.155], [3.354, 1.25, 6.965], [6.888, 8.104, 7.809], [0.622, 5.691, 12.637], [7.098, 3.296, 6.192], [4.581, 2.198, 6.453], [8.854, 0.055, 7.619], [3.887, 8.25, 12.817], [6.173, 0.462, 12.498], [1.863, 7.658, 7.91], [8.627, 4.85, 12.41], [7.029, 7.928, 12.67], [5.757, 0.165, 10.958], [8.114, 7.74, 5.541], [9.179, 1.354, 26.146], [6.736, 1.538, 20.822], [5.752, 3.444, 21.074], [6.37, 1.351, 26.196], [9.18, 4.856, 26.144], [8.148, 6.66, 20.401], [1.44, 3.103, 24.385], [3.936, 8.352, 26.147], [2.797, 8.374, 22.61], [7.996, 4.878, 22.488], [9.534, 6.658, 22.02], [10.474, 10.101, 25.773], [7.988, 8.296, 22.571], [9.627, 3.231, 22.048], [3.93, 1.359, 26.142], [5.66, 6.367, 20.978], [7.808, 1.353, 24.673], [0.044, 4.968, 22.148], [3.972, 6.602, 24.188], [2.751, 1.323, 22.544], [9.186, 8.354, 26.147], [6.458, 4.689, 18.616], [3.507, 10.202, 17.655], [3.928, 4.856, 26.148], [6.369, 4.852, 26.198], [3.965, 3.11, 24.187], [3.984, 3.01, 22.015], [5.224, 6.603, 25.773], [6.723, 8.249, 20.972], [2.559, 4.854, 24.671], [9.761, 8.648, 19.063], [7.043, 4.954, 20.692], [3.992, 6.68, 22.044], [6.69, 3.103, 24.384], [10.477, 6.603, 25.769], [8.05, 1.298, 22.359], [3.05, 2.594, 20.357], [7.618, 0.842, 14.76], [8.422, 1.068, 19.527], [9.216, 3.102, 24.19], [1.571, 0.194, 17.049], [1.617, 1.303, 20.714], [7.807, 4.853, 24.673], [4.288, 10.164, 22.089], [9.219, 10.101, 24.189], [1.121, 4.854, 26.194], [6.169, 10.313, 16.716], [9.462, 10.089, 22.044], [1.12, 1.352, 26.2], [6.377, 8.354, 26.199], [6.694, 10.102, 24.381], [5.22, 3.103, 25.771], [6.173, 3.174, 16.307], [3.501, 1.952, 15.602], [6.695, 6.604, 24.386], [5.227, 10.101, 25.771], [1.444, 10.103, 24.385], [3.97, 10.1, 24.19], [0.115, 8.381, 22.39], [9.22, 6.604, 24.187], [5.82, 1.932, 18.792], [2.563, 8.354, 24.673], [2.556, 1.354, 24.674], [8.403, 9.266, 17.493], [3.23, 4.848, 22.491], [1.446, 6.605, 24.379], [5.261, 8.396, 22.346], [10.47, 3.102, 25.773], [0.285, 2.896, 20.342], [7.812, 8.353, 24.674], [1.127, 8.352, 26.196], [8.424, 9.279, 20.393], [1.36, 6.181, 10.085], [0.132, 7.248, 20.104], [9.64, 5.335, 14.822], [9.568, 2.392, 18.853], [9.705, 6.861, 17.336], [0.764, 9.141, 17.776], [5.295, 1.39, 22.312], [8.974, 5.584, 16.496], [8.525, 10.36, 16.129], [0.923, 1.333, 18.47], [2.38, 8.662, 13.824], [4.597, 8.173, 16.086], [0.299, 9.967, 20.313], [8.35, 3.39, 20.348], [4.977, 9.262, 17.315], [1.224, 9.06, 12.694], [0.924, 1.826, 15.815], [2.964, 7.021, 20.416], [7.974, 8.781, 15.016], [3.097, 2.618, 13.14], [5.928, 10.166, 20.666], [3.928, 3.75, 17.747], [5.553, 3.384, 17.858], [2.06, 4.261, 15.22], [1.701, 8.413, 20.919], [2.897, 10.097, 20.573], [10.152, 10.171, 15.662], [8.692, 1.351, 16.99], [1.619, 3.819, 11.214], [2.156, 2.641, 14.833], [0.111, 1.293, 22.207], [1.838, 7.323, 14.645], [5.605, 8.391, 18.646]]}, "run_times": ["melt and quench of 2 cells with the learned potential PET-MAD, 64 runs (177 atoms): 2,389 to 5,946 s each on 4 vCPUs (AMD EPYC, Intel Xeon).", "r²SCAN relaxation, 128 runs (177 atoms): 175 to 1,146 s each on 16 vCPUs (AMD EPYC, Intel Xeon).", "HSE06 single point, 2 runs (177 atoms): 829 to 1,433 s each on 16 vCPUs (AMD EPYC, Intel Xeon)."]}